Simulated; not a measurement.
{"formula": "GdYO3", "space_group": "Pnma", "property": "Mössbauer parameters", "of": {"nucleus": "155Gd"}, "method": {"name": "r²SCAN", "program": "dft", "known_error": "In our tests its isomer shifts missed 17 measured ones by 0.02 mm/s on average, of a range of 0.7."}, "notes": ["The parameters are for atoms at rest. Velocities are for the γ ray of 86.5 keV. The coupling is eQVzz, for the ground level's tabulated quadrupole moment Q of +1270 mb (Stone, IAEA, INDC(NDS)-0833, 2021).", "The isomer shift is against a source in SmPd₃, from the density at the nucleus by a straight line that is fitted to the measured shifts of 17 sites. Thirteen of those sites are in closely related silicides, and none is in an oxide. In our tests on three metals, Vzz was 0.4 to 1.6 times the measured one.", "Spin–orbit coupling is left out, which can move the gradients at and beside Gd. In our tests it moved some heavy elements' by next to nothing, and Bi's in Bi₂Se₃ by over half.", "The gradients are those of the magnetic state, whose order, uneven filling of the orbitals or slight distortion can give a site a gradient or an asymmetry that the structure's symmetry forbids.", "The remaining notes are on the crystal's structure and ground state.", "The gap in r²SCAN is typically 20 to 30% too narrow, by our tests.", "r²SCAN can choose the wrong magnetic order, or give one to a crystal that really has none."], "caution": "The crystal's structure or ground state is in some doubt; see the notes after the results.", "values": {"sites": {"Gd": {"isomer_shift_mm_per_s": 0.45, "quadrupole_coupling_mm_per_s": 9.16, "Vzz_1e21_V_per_m2": 20.8, "asymmetry": 0.6, "Vzz_axis": "at 79° to its shortest bond (to O)"}}}, "structure": {"cell": {"a": 5.936, "b": 8.649, "c": 5.686}, "sites": [["Y", "4c", 0.0511, 0.25, 0.4764], ["Gd", "4a", 0, 0, 0], ["O", "4c", 0.4067, 0.25, 0.6604], ["O", "8d", 0.1904, 0.588, 0.6875]], "relaxed_in": "r²SCAN", "starting_structure": "a guess, made by putting other elements into a known structure and scaling its cell"}, "ground_state": {"method": "r²SCAN", "program": "dft", "energy_above_hull_meV_per_atom": 132, "magnetic_order": "antiferromagnetic"}, "notes_on_the_results": {"notes": ["No hyperfine field is given, since in our tests at Eu and Gd its contact part was 3 to 8 times the whole measured field.", "The remaining notes are on the crystal's structure and ground state.", "Another structure of this formula, one built by analogy with a form of GdErO₃, in space group C2, lies 128 meV per atom below the crystal."]}, "run_times": {"this_property": ["r²SCAN single point with electric field gradients (20 atoms, 150 k-points, spin-polarised): 33 s on 16 vCPUs (AMD EPYC)."]}}